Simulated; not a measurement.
{"formula": "ScCoZn", "space_group": "Imma", "property": "magnetic moments under pressure", "method": {"name": "r²SCAN, from cells of slightly less and more volume with the shape and atoms relaxed, at 0 K", "program": "dft", "known_error": "In our tests of r²SCAN on three strongly magnetic metals, the net moment's fall with pressure was within 12% of the measured one in two of them, but three times too small in YFe₂, and in 29 crystals whose d ln m/d ln V was 1 or more, another meta-GGA found no magnetic order in half, and typically differed by a factor of two in the rest."}, "notes": ["The remaining notes are on the crystal's structure and ground state.", "r²SCAN puts the magnetic metals Cr, Fe and Co too low in energy beside many of their compounds, so one that has been made can seem unstable, most of all where that element is among its competing phases.", "r²SCAN can give a metal moments that are too large, or that the real one lacks, and can choose the wrong order."], "structure": {"cell": {"a": 5.002, "b": 4.982, "c": 7.254}, "sites": [["Sc", "4e", 0, 0.25, 0.6295], ["Co", "4a", 0, 0, 0], ["Zn", "4c", 0.25, 0.25, 0.25]], "relaxed_in": "r²SCAN", "starting_structure": "a calculated one from the Alexandria database"}, "values": {"log_moment_slope_with_log_volume": 1.11, "hydrostatic_bulk_modulus_GPa": 110}, "ground_state": {"method": "r²SCAN", "program": "dft", "energy_above_hull_meV_per_atom": 47, "magnetic_order": "ferromagnetic"}, "notes_on_the_results": {"notes": ["With 2% less and more volume (steps of 0.02 in ln V), and the shape and atoms relaxed, in the same magnetic order, the pressure changes by +2.29 and −2.10 GPa, which is a bulk modulus of 110 GPa. Each 1% of volume changes a by 0.27%, b by 0.29% and c by 0.44%.", "The integral of the spin density's size, which is 0.72 μB per atom, changes by −2.28% when squeezed and by +2.17% when stretched, so d ln m/d ln V is 1.11. The net moment changes by −0.029 and +0.026 μB per formula unit."]}, "run_times": {"this_property": ["r²SCAN relaxation in a fixed cell, 8 runs (6 atoms, 10×10×10 k-mesh, spin-polarised): from 9 s (1 step) to 17 s (3 steps) on 16 vCPUs (AMD EPYC), summing to 1.8 min."]}}